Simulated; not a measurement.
{"formula": "Ba2Ta2O7", "space_group": "Cmcm", "property": "lattice thermal conductivity", "of": {"temperature_K": 600}, "method": {"name": "the phonons' Boltzmann equation with three-phonon, four-phonon and isotope scattering, and wave-like tunnelling between branches, on forces from r²SCAN", "program": "Our DFT code, phono3py 4.13 and FourPhonon 1.3, with our own scripts for the force constants", "known_error": "In our test of r²SCAN near 300 K on 7 crystals with such strongly damped phonons, it was typically a factor of 1.4 from the measured value, and mostly too low."}, "notes": ["The crystal is taken as perfectly ordered, and any mixing of its elements on one kind of site, as in a solid solution, would usually lower the conductivity, and greatly if their masses differ widely.", "The conductivity is a mean over directions, for the perfect lattice as it is at 0 K, whether or not that survives to this temperature.", "The force constants were fitted to the forces in 64 randomly displaced supercells, with Born charges found by perturbation theory in our DFT code with r²SCAN.", "The strongest bonds set the cubic forces' share, which says little of a loosely held atom.", "The carriers' medians are weighted by the heat that each mode carries, and that of the free path needn't be the product of the other two. These medians follow whichever modes still carry the heat, so more scattering can raise them.", "Branches are counted from the lowest at each wavevector.", "The phonons' mesh has 270 wavevectors, and a listed mode's share of the heat is that of all its equivalent wavevectors together. The modes nearest Γ also stand for the longer waves that the mesh misses, so their shares, and those of the lowest frequencies, depend on the mesh.", "Tunnelling between branches is in the conductivity, and is left out of the shares of the heat and of the medians.", "The grains' walls are taken to scatter every phonon.", "An element's sites are numbered in the order in which the structure lists them.", "Wavevectors q are in the reciprocal axes of the conventional cell. After ≡ comes the shortest equivalent one.", "The values leave out spin–orbit coupling.", "The remaining notes are on the crystal's structure and ground state.", "In a wide-gap oxide of Ti, V, Nb, Ta, Mo or W, the gap in r²SCAN is typically 0 to 15% below the measured edge of absorption, by our tests."], "caution": "Some of these results are doubtful; see the notes after them.", "values": {"conductivity_W_per_m_K": 2.1, "conductivity_by_axis_W_per_m_K": null, "isotopically_pure_conductivity_W_per_m_K": 2.1, "conductivity_in_100_nm_grains_W_per_m_K": 1.9, "frequency_below_which_heat_is_carried_in_100_nm_grains_cm-1": {"50%": 113, "90%": 383}, "percent_of_heat_by_the_lowest_three_branches_in_100_nm_grains": 22, "lattice_thermal_diffusivity_mm2_per_s": 0.8, "isochoric_heat_capacity_MJ_per_m3_K": 2.62, "heat_carriers": {"median_free_path_nm": 2.9, "median_speed_km_per_s": 2.6, "median_lifetime_ps": 1.4, "percent_of_heat_capacity_that_carries_half_the_heat": 2.7}, "frequency_below_which_heat_is_carried_cm-1": {"50%": 91, "90%": 371}, "percent_of_heat_by_frequency_cm-1": {"0 to 100": 53, "100 to 200": 23, "200 to 300": 7, "300 to 400": 10, "400 to 500": 2, "500 to 600": 3, "over 600": 2}, "percent_of_heat_by_branch": {"1": 7, "2": 18, "3": 6, "4": 5, "5": 3, "6": 2, "7 to 66": 59}, "modes_that_carry_the_most_heat": [{"branch": 2, "at": "q = (0, 1/3, 0)", "equivalent_wavevectors": 2, "frequency_cm-1": 11, "speed_km_per_s": 2.8, "lifetime_ps": 260, "percent_of_heat": 8.5}, {"branch": 9, "at": "q = (1/9, 1/3, 1/5)", "equivalent_wavevectors": 8, "frequency_cm-1": 89, "speed_km_per_s": 5.2, "lifetime_ps": 2.5, "percent_of_heat": 3.1}, {"branch": 3, "at": "q = (0, 1/3, 0)", "equivalent_wavevectors": 2, "frequency_cm-1": 15, "speed_km_per_s": 3.5, "lifetime_ps": 51, "percent_of_heat": 2.6}, {"branch": 2, "at": "q = (0, 1/3, 1/5)", "equivalent_wavevectors": 4, "frequency_cm-1": 41, "speed_km_per_s": 2.9, "lifetime_ps": 9.8, "percent_of_heat": 2.5}, {"branch": 2, "at": "q = (0, 2/3, 0)", "equivalent_wavevectors": 2, "frequency_cm-1": 22, "speed_km_per_s": 2.3, "lifetime_ps": 66, "percent_of_heat": 1.9}, {"branch": 9, "at": "q = (1/9, 0, 1/5)", "equivalent_wavevectors": 4, "frequency_cm-1": 89, "speed_km_per_s": 5.4, "lifetime_ps": 2.6, "percent_of_heat": 1.8}, {"branch": 1, "at": "q = (1/9, 1/3, 0)", "equivalent_wavevectors": 4, "frequency_cm-1": 28, "speed_km_per_s": 2.6, "lifetime_ps": 10, "percent_of_heat": 1.7}, {"branch": 2, "at": "q = (0, 0, 1/5)", "equivalent_wavevectors": 2, "frequency_cm-1": 40, "speed_km_per_s": 3.0, "lifetime_ps": 10, "percent_of_heat": 1.7}], "heat_capacity_weighted_anharmonic_linewidth_percent_of_frequency": 6.3, "cubic_forces_at_classical_thermal_displacements_percent_of_harmonic": 21, "four_phonon_percent_of_heat_carrying_phonons_scattering": 13, "tunnelling_percent_of_conductivity": 33}, "structure": {"cell": {"a": 4.042, "b": 27.365, "c": 5.882}, "sites": [["Ba", "4c", 0, 0.2962, 0.25], ["Ba", "4c", 0, 0.5528, 0.25], ["Ta", "4c", 0, 0.1614, 0.25], ["Ta", "4c", 0, 0.9436, 0.25], ["O", "4a", 0, 0, 0], ["O", "4c", 0, 0.45, 0.25], ["O", "4c", 0, 0.6518, 0.25], ["O", "8f", 0, 0.1012, 0.5022], ["O", "8f", 0, 0.2071, 0.022]], "relaxed_in": "r²SCAN", "starting_structure": "a calculated one from the Materials Project"}, "ground_state": {"method": "r²SCAN", "program": "our DFT code", "energy_above_hull_meV_per_atom": 14, "magnetic_order": "none"}, "notes_on_the_results": {"notes": ["The values by direction aren't settled, since the mesh of phonons is too coarse for them.", "The conductivity would be 11% higher without four-phonon scattering, and 1% lower in the relaxation-time approximation.", "Tunnelling isn't calculated again for the mean values without four-phonon scattering, with one isotope of each element and in grains, but is held at 0.70 W/(m K).", "By the fitted force constants, the lowest optical mode at Γ is 22 cm⁻¹, moving the atoms mostly along c, with 51% of its kinetic energy on Ba (36% on Ba1 and 15% on Ba2), 33% on O (14% on O4) and 17% on Ta; and the lowest mode of the waves that double the cell, at the zone-boundary point q = (1, 0, 0) ≡ (0, 1, 0), is 22 cm⁻¹, moving the atoms mostly along c, with 40% of its kinetic energy on Ta (33% on Ta2), 34% on Ba (34% on Ba2) and 26% on O (12% on O4). Under 40 cm⁻¹ the fit can be off by tens of cm⁻¹, and can hide a weak instability.", "At 600 K its phonons are strongly damped. Heat then also shifts their frequencies, which is left out, and can change the value by a third or more.", "A separate calculation of its harmonic spectrum, by frozen waves, found no imaginary mode at its own wavevectors.", "The remaining notes are on the crystal's structure and ground state.", "Only estimates put some other structures of this formula higher, so one may still be lower. They rest partly on a stored DFT result in VASP's r²SCAN, shifted by a fit to the scale of our DFT code's r²SCAN, and partly on a structure that a learned potential relaxed, and DFT didn't."]}, "run_times": {"this_property": ["Drawing of randomly displaced supercells: 2 s on 4 vCPUs (Intel Xeon).", "Our DFT code, r²SCAN single point, 54 runs: from 8 s (66 atoms, 4 k-points) to 41 s (110 atoms, 6 k-points) on 16 vCPUs (AMD EPYC), summing to 13 min.", "Our DFT code, r²SCAN single point, 14 runs: from 17 s to 30 s (both of those: 88 atoms, 2 k-points) on 4 vCPUs (AMD EPYC), summing to 5.7 min.", "Our DFT code, r²SCAN DFPT permittivity and Born charges with their ground state (22 atoms, 40 k-points, further k-points of its own for the field's response): 21 s on 16 vCPUs (AMD EPYC).", "phono3py and FourPhonon, phonon Boltzmann transport with three-phonon scattering and randomly sampled four-phonon processes, after a fit of force constants to given forces (22 atoms, 270 three-phonon q-points): 5.8 min on 16 vCPUs (AMD EPYC).", "Together these used 5.4 vCPU-hours."]}}